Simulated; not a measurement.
{"formula": "NbSeI3", "space_group": "C2/c", "property": "relaxed structure and formation energy", "method": {"name": "r²SCAN+rVV10", "program": "dft", "known_error": "On crystals of molecules or chains in our tests, it missed measured formation enthalpies by 0.07 eV per atom and volumes by 3% on average. Its competing phases and elements may have used any of our builds. Put on one zero, their energies agreed within 0.13 meV per atom in nine of ten, but about one magnetic run in fifty ended in another state."}, "notes": ["A learned potential took the relaxation's first steps, and DFT finished it. No distortion of lower symmetry was looked for, except any that an order of spins or orbitals brings, so the crystal may be unstable against one.", "The values with spin–orbit coupling rest on a further run, with no atom moved. All the others leave it out.", "The hull is built from a list of measured and predicted phases of these elements, in the same method. Most of those were relaxed by a learned potential and then loosely by DFT, which in a few left the potential's cell as it was.", "In our tests the cohesive energies of 22 transition metals missed by 0.4 eV per atom on average, and a compound carries its elements' errors in proportion.", "A label such as I1 counts that element's sites, in the structure's order.", "The formation energy is relative to bcc Nb, trigonal Se and solid I₂."], "caution": "Some of these results are doubtful; see the notes after them.", "values": {"formation_energy_eV_per_atom": -0.634, "energy_above_hull_meV_per_atom": 2, "cohesive_energy_eV_per_atom": 3.4, "band_gap_eV": 0.88, "gap_is_direct": true, "least_direct_gap_eV": 0.88, "density_g_per_cm3": 5.43, "volume_Å3_per_atom": 33.8, "magnetic_order": "none", "formation_energy_with_spin_orbit_eV_per_atom": -0.625, "band_gap_with_spin_orbit_eV": 0.87, "least_direct_gap_with_spin_orbit_eV": 0.87, "dimensions_of_bonding": 1, "is_polar": false, "nearest_neighbours_Å": {"Se–Se": 2.33, "Nb–Se": 2.58, "Nb–I": 2.77}, "neighbours": {"Nb": "2 Se at 2.58 and 2.64 Å, 5 I at 2.77 to 2.97 Å and 1 Nb at 2.89 Å", "Se": "1 Se at 2.33 Å and 2 Nb at 2.58 and 2.64 Å", "I1": "1 Nb at 2.77 Å", "I2": "2 Nb at 2.89 and 2.97 Å (103° apart)", "I3": "2 Nb at 2.80 and 2.92 Å (60° apart)"}, "lowest_mixture_of_other_formulas": [{"formula": "NbI5", "space_group": "P-1", "share_of_atoms": 0.6, "formation_energy_eV_per_atom": -0.526, "structure_is_from": "the Materials Project"}, {"formula": "NbSe2I2", "space_group": "C2/m", "share_of_atoms": 0.25, "formation_energy_eV_per_atom": -0.677, "structure_is_from": "the Materials Project"}, {"formula": "NbSe2", "space_group": "P6_3/mmc", "share_of_atoms": 0.15, "formation_energy_eV_per_atom": -1.009, "structure_is_from": "the Materials Project"}], "energy_above_that_mixture_meV_per_atom": 2}, "structure": {"cell": {"a": 7.122, "b": 14.005, "c": 13.749, "beta": 99.65}, "sites": [["Nb", "8f", 0.0678, 0.0611, 0.1568], ["Se", "8f", 0.1541, 0.1919, 0.2952], ["I", "8f", 0.1263, 0.3525, 0.9088], ["I", "8f", 0.1564, 0.1015, 0.5338], ["I", "8f", 0.2551, 0.0555, 0.8085]], "relaxed_in": "r²SCAN+rVV10", "before_relaxation": {"source": "a calculated one from the Materials Project", "space_group": "C2/c", "cell": {"a": 7.309, "b": 14.592, "c": 13.832, "beta": 99.05}, "sites": [["Nb", "8f", 0.0679, 0.0605, 0.1564], ["Se", "8f", 0.1485, 0.1872, 0.2947], ["I", "8f", 0.1329, 0.3573, 0.9096], ["I", "8f", 0.1516, 0.098, 0.5333], ["I", "8f", 0.2496, 0.0515, 0.8064]]}}, "notes_on_the_results": {"notes": ["Through its 2 Se and 5 I, Nb shares a face with 1 Nb, and an edge with 1 Nb.", "The strongest bonds, judged by their lengths, form chains, and the shortest contact between those is Se–I at 3.52 Å.", "Another structure of this formula, one built by analogy with a form of NbTeI₃, in space group P2/c, lies 3 meV per atom above the crystal, which counts as a tie, and its volume is about 2% larger.", "No lower state came from starting with parallel or opposed spins.", "The band gap is direct, at the zone-boundary point k = (0, 1, 0). The conduction bands are as low at a point near k = (0.61, 0, −0.02), to within 0.01 eV. Here k is in the reciprocal axes of the conventional cell.", "At its size, the gap in r²SCAN+rVV10 is typically 20 to 40% too narrow, by our tests, and can be under half the real one."]}, "run_times": {"relaxation_and_ground_state": ["r²SCAN+rVV10 single point, 3 runs (20 atoms): from 12 s (16 k-points, spin-polarised) to 21 s (24 k-points, spin-polarised, light settings) on 16 vCPUs (AMD EPYC), summing to 54 s.", "r²SCAN+rVV10 single point, 2 runs (20 atoms, 24 k-points): 29 s (light settings) and 34 s on 4 vCPUs (AMD EPYC).", "r²SCAN+rVV10 relaxation, 2 runs (20 atoms): 18 s (75 k-points, 2 steps) and 32 s (30 k-points, 9 steps) on 16 vCPUs (AMD EPYC).", "r²SCAN+rVV10 single point with band energies, 3 runs (20 atoms, 40 k-points): from 15 s (bands at 17 k-points) to 31 s (bands at 66 k-points) on 16 vCPUs, summing to 66 s.", "r²SCAN+rVV10+SOC single point with band energies (20 atoms, 24 k-points, bands at 10 k-points): 31 s on 16 vCPUs (AMD EPYC).", "Together these used 58 vCPU-minutes."]}}